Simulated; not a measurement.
{"formula": "TaBS", "space_group": "R-3m", "property": "relaxed structure and formation energy", "method": {"name": "r²SCAN+rVV10", "program": "dft", "known_error": "On layered crystals in our tests, it missed measured formation enthalpies by 0.08 eV per atom and volumes by 1.9% on average. Its competing phases and elements may have used one too. Put on one zero, their energies agreed within 0.13 meV per atom in nine of ten, but about one magnetic run in fifty ended in another state."}, "notes": ["The values with spin–orbit coupling rest on a further run, with no atom moved. All the others leave it out.", "The hull is built from a list of measured and predicted phases of these elements, in the same method. Most of those were relaxed by a learned potential and then loosely by DFT, which in a few left the potential's cell as it was.", "In our tests the cohesive energies of 22 transition metals missed by 0.4 eV per atom on average, and a compound carries its elements' errors in proportion.", "The states at the Fermi level are averaged over about 0.1 eV.", "The formation energy is relative to bcc Ta, α-rhombohedral B and orthorhombic S₈."], "structure": {"cell": {"a": 3.196, "c": 28.48}, "sites": [["Ta", "6c", 0, 0, 0.0551], ["B", "6c", 0, 0, 0.3337], ["S", "6c", 0, 0, 0.2211]], "relaxed_in": "r²SCAN+rVV10", "before_relaxation": {"source": "a calculated one from the Open Quantum Materials Database", "space_group": "R-3m", "cell": {"a": 3.204, "c": 31.334}, "sites": [["Ta", "6c", 0, 0, 0.0506], ["B", "6c", 0, 0, 0.3336], ["S", "6c", 0, 0, 0.2304]]}}, "values": {"formation_energy_eV_per_atom": -1.04, "energy_above_hull_meV_per_atom": 17, "cohesive_energy_eV_per_atom": 6.95, "band_gap_eV": 0.0, "states_at_fermi_level_per_eV_per_atom": 0.15, "unenhanced_sommerfeld_coefficient_mJ_per_K2_per_mol_of_atoms": 0.36, "density_g_per_cm3": 8.85, "volume_Å3_per_atom": 13.99, "magnetic_order": "none", "formation_energy_with_spin_orbit_eV_per_atom": -1.034, "band_gap_with_spin_orbit_eV": 0.0, "states_at_fermi_level_with_spin_orbit_per_eV_per_atom": 0.15, "dimensions_of_bonding": 2, "is_polar": false, "nearest_neighbours_Å": {"B–B": 1.85, "Ta–B": 2.42, "Ta–S": 2.46}, "neighbours": {"Ta": "6 B (3 at 2.42 and 3 at 2.43 Å), 3 S at 2.46 Å and 7 Ta (1 at 3.14 and 6 at 3.20 Å)", "B": "3 B at 1.85 Å and 6 Ta (3 at 2.42 and 3 at 2.43 Å)", "S": "3 Ta at 2.46 Å"}, "lowest_mixture_of_other_formulas": [{"formula": "Ta5B12", "space_group": "R-3m", "share_of_atoms": 0.472, "formation_energy_eV_per_atom": -0.72, "structure_is_from": "our own calculations"}, {"formula": "Ta3S5", "space_group": "P1", "share_of_atoms": 0.385, "formation_energy_eV_per_atom": -1.266, "structure_is_by_analogy": true}, {"formula": "Ta27S50", "space_group": "P1", "share_of_atoms": 0.143, "formation_energy_eV_per_atom": -1.245, "structure_is_from": "the Materials Project"}], "energy_above_that_mixture_meV_per_atom": -35}, "notes_on_the_results": {"notes": ["DFT reaches this structure both by itself and after a learned potential has taken the relaxation's first steps. No distortion of lower symmetry was looked for, except any that an order of spins or orbitals brings, so the crystal may be unstable against one.", "Through its 3 S, Ta shares corners with 6 Ta (Ta–S–Ta 81°). That count leaves out B.", "The strongest bonds, judged by their lengths, form layers, and the shortest contact between those is S–S at 3.61 Å.", "The crystal lies 17 meV per atom above another structure of this formula, one from our own calculations in space group R3m. That structure has a formation energy of −1.056 eV per atom and 13.9 Å³ per atom, and is listed with 6 atoms in its primitive cell. On its own mesh of k-points, that structure's gap is zero in r²SCAN+rVV10.", "The relaxed crystal is itself among the listed phases, one from OQMD.", "No lower state came from starting with parallel spins.", "Its electrons could fill whole bands, but these overlap the next by at least 1.64 eV."]}, "run_times": {"relaxation_and_ground_state": ["The learned potential PET-MAD, first guess at the structure, which DFT may not use (6 atoms): 13 s on 4 vCPUs (AMD EPYC).", "r²SCAN+rVV10 single point, 5 runs (6 atoms): from 6 s (98 k-points, spin-polarised) to 9 s (432 k-points, spin-polarised, light settings) on 4 vCPUs (AMD EPYC), summing to 36 s.", "r²SCAN+rVV10 relaxation, 3 runs (6 atoms): from 9 s (196 k-points, 5 steps) to 14 s (432 k-points, 8 steps) on 4 vCPUs (AMD EPYC), summing to 33 s.", "r²SCAN+rVV10 relaxation (6 atoms, 1,024 k-points, 7 steps): 11 s on 16 vCPUs (AMD EPYC).", "r²SCAN+rVV10 single point with band energies (6 atoms, 675 k-points, bands at 276 k-points): 7 s on 16 vCPUs (AMD EPYC).", "r²SCAN+rVV10 single point with density of states (6 atoms, 256 k-points, 2,048-point k-mesh for the density of states): 10 s on 4 vCPUs (AMD EPYC).", "r²SCAN+rVV10+SOC single point with density of states (6 atoms, 256 k-points, 2,048-point k-mesh for the density of states): 12 s on 16 vCPUs (AMD EPYC).", "Together these used 14 vCPU-minutes."]}}